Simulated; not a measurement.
{"formula": "Sr2InTaO6", "space_group": "Fm-3m", "property": "spin–orbit splittings at the band edges", "method": {"name": "r²SCAN with spin–orbit coupling", "program": "dft", "known_error": "In our tests on 11 semiconductors with no atom heavier than tellurium, r²SCAN's split-off energies were typically 5% under the measured ones (in Carrier and Wei, arXiv:cond-mat/0403409), while its gaps are usually too narrow, and its spin splittings have had only one test against measurement (Sakano et al., arXiv:1205.3005)."}, "notes": ["The bands, and so the gap, were made self-consistent with spin–orbit coupling, with no atom moved.", "The crystal has an inversion, which with time reversal keeps every level twofold, so no band's spins are split.", "The remaining notes are on the crystal's structure and ground state.", "In a wide-gap oxide of Ti, V, Nb, Ta, Mo or W, the gap in r²SCAN is typically 0 to 15% below the measured edge of absorption, by our tests.", "With spin–orbit coupling a gap in r²SCAN is usually too narrow, so it needn't be nearer the real one than the gap without."], "structure": {"cell": {"a": 8.174}, "sites": [["Sr", "8c", 0.25, 0.25, 0.25], ["In", "4a", 0, 0, 0], ["Ta", "4b", 0.5, 0.5, 0.5], ["O", "24e", 0.2589, 0, 0]], "relaxed_in": "r²SCAN", "starting_structure": "a calculated one from the Materials Project"}, "values": {"r²SCAN_gap_without_the_coupling_eV": 4.9, "r²SCAN_gap_with_the_coupling_eV": 4.79, "valence_top_at": "Γ", "conduction_bottom_at": "Γ", "valence_split_off_energy_eV": 0.018, "valence_spin_splitting_meV": 0, "valence_spin_splitting_coefficient_α_eV_Å": 0, "conduction_spin_splitting_meV": 0, "conduction_spin_splitting_coefficient_α_eV_Å": 0}, "measured": ["Measured on Sr2TaInO6 (P21/c): band gap 3.84 eV (powder, diffuse reflectance)."], "ground_state": {"method": "r²SCAN", "program": "dft", "energy_above_hull_meV_per_atom": 38, "magnetic_order": "none"}, "notes_on_the_results": {"notes": ["Without the coupling, the valence edge at Γ is a threefold level. With it, the edge there is fourfold, counting spins, and a twofold level lies 18 meV lower, which is the split-off energy.", "Without the coupling, the conduction edge at Γ is a threefold level. With it, the second pair of levels there lies under 1 meV higher than the first, and the third 286 meV higher. The closest fit to one threefold level has a split-off energy of 286 meV, with the reverse of the coupling's sign in p orbitals. That doesn't count as a value, since without the coupling another level lies only 177 meV beyond it, and may be among those pairs.", "The remaining notes are on the crystal's structure and ground state.", "The crystal lies 38 meV per atom above another structure of this formula, a measured one (COD 1544359) in space group P2_1/c."]}, "run_times": {"this_property": ["r²SCAN+SOC single point with band energies (10 atoms, 4×4×4 k-mesh, with a search for the band edges over many further k-points): 6 s on 16 vCPUs (AMD EPYC)."]}}